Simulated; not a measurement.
{"formula": "AuNpCl6", "space_group": "P-1", "property": "altermagnetism and spin splitting", "method": {"name": "r²SCAN+rVV10", "program": "dft", "known_error": "Its classing of a given order agreed with a second analysis for all 137 antiferromagnets in our tests, so it is as sure as the calculated order and structure."}, "notes": ["These values belong to the calculated collinear order, which may well not be the real one, and another order would have others.", "The values leave out spin–orbit coupling.", "The remaining notes are on the crystal's structure and ground state.", "A partly filled 5f shell has several states in r²SCAN, and a calculation can end in one that is up to 0.1 eV per atom above the lowest, with another gap and another ranking of the magnetic orders.", "The moments on neptunium are the spins alone, without the orbital moment, which opposes the spin and is usually as large or larger. The real moments on neptunium, and their order, may be quite different, or they may vanish.", "r²SCAN puts the filled 5f levels of neptunium too high and the empty ones too low, so the real gap may be much wider than r²SCAN's, as it was by 1.5 to 2 eV in our tests of three dioxides.", "With spin–orbit coupling a gap in r²SCAN+rVV10 is usually too narrow, so it needn't be nearer the real one than the gap without.", "r²SCAN+rVV10 can choose the wrong magnetic order, or give one to a crystal that really has none."], "caution": "The crystal's structure or ground state is in some doubt; see the notes after the results.", "structure": {"cell": {"a": 6.206, "b": 6.454, "c": 8.018, "alpha": 87.76, "beta": 129.12, "gamma": 113.1}, "sites": [["Au", "1a", 0, 0, 0], ["Np", "1e", 0.5, 0.5, 0], ["Cl", "2i", -0.0725, 0.1236, 0.7043], ["Cl", "2i", 0.24, 0.7318, 0.7722], ["Cl", "2i", 0.4286, 0.5828, 0.2562]], "relaxed_in": "r²SCAN+rVV10", "starting_structure": "a calculated one from the Alexandria database"}, "values": {"is_altermagnet": false, "largest_spin_moment_within_a_sphere_μB": 2.15}, "ground_state": {"method": "r²SCAN+rVV10", "program": "dft", "energy_above_hull_meV_per_atom": 77, "magnetic_order": "antiferromagnetic"}, "notes_on_the_results": {"notes": ["In the calculated order, spins are parallel out to 6.21 Å, and opposed in all of the Np–Np pairs at 6.33 Å and in none at 6.45 Å. The real crystal's pattern can be another.", "It isn't an altermagnet, since a translation takes one spin's atoms to the other's, which makes the two spins' bands the same at every k-point. None of the orders that were searched is one.", "The remaining notes are on the crystal's structure and ground state.", "The crystal's relaxation moved far from the starting structure."]}}